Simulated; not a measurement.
{"formula": "BN", "space_group": "P6_3/mmc", "property": "a dopant's or impurity's charge states, levels and formation energy", "of": {"defect": "Gd on B's site"}, "series": ["Guests on B's site in BN (P6_3/mmc)", "Gd on B's site in different crystals"], "results": {"r²SCAN+rVV10": {"method": {"name": "r²SCAN+rVV10 supercell at one k-point, searched from several starting structures in PBEsol, corrected for its size, and set against HSE06's band edges, with the energies of the states that are stable or nearly so from a larger supercell of 200 atoms, with the 4f electrons of Gd held in the core, as many as Gd³⁺ has", "program": "VASP 6.6.1 for the supercells and the alignment of the band edges, and our DFT code for the host's permittivities, gap in HSE06 and competing phases, with our own scripts for the search, the relaxations and the size correction", "known_error": "As it's run here, against 16 measured levels of s and p elements on a site (12 in Si or Ge), this method was 0.09 eV off on average, or 7% of the gap (34% at worst), where guessing mid-gap is 31% off. That passed our mark. It gave no value for 2 more. The tests of the method as it's run here weren't blind: the calculation, and our rules for which values count, were refined after results on those cases had been seen, though nothing was fitted to them. Any level at which the 4f shell of Gd gains or loses an electron is missing, and so is any charge that needs one. Localised holes have come out as much as 0.8 eV too deep, which for Zn in Ga₂O₃ was 108% of the measured depth. Formation energies were checked only for 8 interstitial 3d metals in Si, and were 0.43 eV (16%) from measured ones on average, and mostly too low.", "formation_energies": "They are VASP's, all raised by 0.12 eV, which is our DFT code's difference from it on single points at a charge of 0, each with its own elements. That is because VASP's PAW files here are lighter."}, "values": {"host_band_gap_in_HSE06_eV": 5.51, "stable_charges": [1, 0, -1], "transition_levels": [{"charges": "+1/0", "rests_on": "the carrier's orbital in the distorted cell without it, which avoids self-interaction", "above_valence_band_eV": 1.18, "below_conduction_band_eV": 4.33, "kind": "hole localised at the defect"}, {"charges": "0/-1", "above_valence_band_eV": 5.07, "below_conduction_band_eV": 0.44}], "formation_energy_with_fermi_level_at_valence_band_top_eV": {"+2": 3.89, "+1": 3.39, "0": 4.57, "-1": 9.64, "-2": 15.48}, "formation_energy_with_fermi_level_in_mid_gap_eV": 4.57, "growth_for_these_energies": {"favours_the_defect": "most", "chemical_potentials_from_elements_at_0_K_eV": {"Gd": -2.83, "B": -1.77}, "in_equilibrium_with": ["solid GdBN₂ from the Materials Project"]}, "unpaired_electrons_outside_4f_shells": {"+1": 1, "0": 0, "-1": 1}}, "bader_charges": {"method": "Bader's partition of r²SCAN+rVV10's density in our DFT code, on VASP's structures and spins, in units of e. They are usually much smaller than formal charges.", "by_the_cell's_charge": {"0": {"guest": 1.91, "atom_that_it_replaces": 2.31, "nearest_neighbours": [{"element": "N", "count": 4, "mean_charge": -2.19, "in_the_perfect_crystal": -2.31}]}, "−1": {"guest": 1.79, "atom_that_it_replaces": 2.31, "nearest_neighbours": [{"element": "N", "count": 4, "mean_charge": -2.21, "in_the_perfect_crystal": -2.31}]}}}, "second_code": {"method": "Our DFT code repeated the stable states in r²SCAN+rVV10 as single points on VASP's structures and spins, with its own PAW files and its own energies of the elements. It then searched each for a lower electronic state, with the spin free and the atoms held. The structures, the band edges, any change in a larger supercell and any hydrogen-like estimate are taken from the first calculation, so those aren't checked. For a localised carrier only the closed shell at its structure was repeated, since its energy is taken from that.", "levels_above_valence_band": {"(+1/0)": {"VASP_eV": 1.18, "dft_eV": 1.15, "difference_as_percent_of_the_gap": -0.6}, "(0/−1)": {"VASP_eV": 5.07, "dft_eV": 5.05, "difference_as_percent_of_the_gap": -0.4}}, "formation_energy_from_the_elements_in_mid_gap": {"VASP_eV": 3.39, "dft_eV": 3.52, "difference_as_percent": 3.7}, "search_by_charge": {"0": "It found no state more than 0.05 eV lower.", "−1": "It found no state more than 0.05 eV lower."}}, "g0w0": {"method": "Our DFT code ran G₀W₀ from r²SCAN, without spin–orbit coupling, on the host's own cell, with a k-mesh of 6×6×2, and on the defect's closed shells, with the supercell's 96 sites and one k-point. A closed shell's quasiparticle gives the level with the atoms held, and our own code corrects that for the cell's size, taking its charge as a point. VASP's energy of the relaxation that follows is added where an electron leaves, and subtracted where one arrives. A level that takes several electrons at once is the mean of its steps. These levels weren't converged in the cell's size or checked against measurements, and a d or f level can depend strongly on the functional from which G₀W₀ starts.", "host's_gap_eV": 6.34, "levels": {"(0/−1)": {"r²SCAN+rVV10's_level_as_percent_of_HSE06's_gap": 92, "G₀W₀'s_level_above_its_valence_band_eV": 5.63, "as_percent_of_its_gap": 89, "steps": [{"from_charge": 0, "to_charge": -1, "G₀W₀'s_level_with_the_atoms_held_eV": 6.08, "r²SCAN+rVV10's_relaxation_energy_in_the_first_supercell_eV": 0.41, "change_in_a_larger_supercell_eV": -0.03}]}}}}, "HSE06": {"method": {"name": "HSE06 supercell at one k-point, with the atoms relaxed from where r²SCAN+rVV10 left them after a search in PBEsol, and corrected for its size, with r²SCAN+rVV10's changes of energy in a larger supercell of 200 atoms, with the 4f electrons of Gd held in the core, as many as Gd³⁺ has", "program": "Our DFT code, after the semilocal runs in VASP 6.6.1, with our own scripts for the search, the relaxations and the size correction", "known_error": "As it's run here, against 18 measured levels of s and p elements on a site (13 in Si or Ge), this method was 0.08 eV off on average, or 9% of the gap (36% at worst), and mostly too high, where guessing mid-gap is 32% off. That passed our mark. The tests of the method as it's run here weren't blind: the calculation, and our rules for which values count, were refined after results on those cases had been seen, though nothing was fitted to them. Any level at which the 4f shell of Gd gains or loses an electron is missing, and so is any charge that needs one. It usually binds a localised hole less deeply than the study in r²SCAN does."}, "values": {"host_band_gap_eV": 5.51, "stable_charges": [1, 0, -1], "transition_levels": [{"charges": "+1/0", "above_valence_band_eV": 0.66, "below_conduction_band_eV": 4.85}, {"charges": "0/-1", "above_valence_band_eV": 5.11, "below_conduction_band_eV": 0.4}], "capture_of_a_carrier": {"charge_before": 1, "captures": "electron", "zero_phonon_line_eV": 4.85, "relaxation_energy_eV": 0.76, "mean_phonon_energy_meV": 107, "huang_rhys_factor": null, "classical_barrier_to_nonradiative_capture_eV": 5.52, "emission_peak_if_radiative_eV": 4.1, "emission_width_at_300_K_eV": 0.68}}}, "DD-RSH-CAM": {"method": {"name": "DD-RSH-CAM supercell at one k-point, with the atoms relaxed from where r²SCAN+rVV10 left them after a search in PBEsol, and corrected for its size, with r²SCAN+rVV10's changes of energy in a larger supercell of 200 atoms, with the 4f electrons of Gd held in the core, as many as Gd³⁺ has", "program": "Our DFT code, after the semilocal runs in VASP 6.6.1, with our own scripts for the search, the relaxations and the size correction", "known_error": "As it's run here, against 16 measured levels of s and p elements on a site (13 in Si or Ge), this method was 0.10 eV off on average, or 10% of the gap (42% at worst), and mostly too high, where guessing mid-gap is 31% off. That passed our mark. It gave no value for 2 more. The tests of the method as it's run here weren't blind: the calculation, and our rules for which values count, were refined after results on those cases had been seen, though nothing was fitted to them. Any level at which the 4f shell of Gd gains or loses an electron is missing, and so is any charge that needs one. Localised holes have come out over 1 eV too deep, which for Li in MgO is over 150% of the measured depth."}, "values": {"host_band_gap_eV": 6.73, "stable_charges": [2, 1, 0, -1], "transition_levels": [{"charges": "+2/+1", "above_valence_band_eV": 0.15, "below_conduction_band_eV": 6.58}, {"charges": "+1/0", "above_valence_band_eV": 1.34, "below_conduction_band_eV": 5.39}, {"charges": "0/-1", "above_valence_band_eV": 5.86, "below_conduction_band_eV": 0.87}], "capture_of_a_carrier": {"charge_before": 1, "captures": "electron", "zero_phonon_line_eV": 5.39, "relaxation_energy_eV": 0.9, "mean_phonon_energy_meV": 110, "huang_rhys_factor": null, "classical_barrier_to_nonradiative_capture_eV": 5.62, "emission_peak_if_radiative_eV": 4.49, "emission_width_at_300_K_eV": 0.75}}}}, "agreement": "The functionals r²SCAN+rVV10, HSE06 and DD-RSH-CAM agree that this defect can turn positive (a donor level) or negative (an acceptor level), but not on its charges: in r²SCAN+rVV10 and HSE06 it is stable at a charge of +1, 0 and −1; in DD-RSH-CAM at +2, +1, 0 and −1. A level counts here however deep it is, and needn't dope the crystal. Of the levels that can be compared, (+1/0) differs most: r²SCAN+rVV10, HSE06 and DD-RSH-CAM put it 21%, 12% and 20% of the way up their gaps, and differ by 9% of the gap. These results aren't independent: the hybrids start from r²SCAN+rVV10's structures and spins, or from each other's, and try no other charge, and r²SCAN+rVV10 takes HSE06's band edges.", "formation_energy_from_the_elements_in_mid_gap": {"about": "The guest comes from its element at 0 K, and any atom that it replaces returns to its own, so no compound limits their chemical potentials. The Fermi level is in the middle of HSE06's gap, and each method has its own lowest charge there. The elements have r²SCAN's structures and magnetic orders in each method, but for weak moments and moves worth under 0.05 eV, and any change that r²SCAN found in a larger supercell is added in each. Unless it's noted otherwise, the r²SCAN and rev-vdW-DF2 values are VASP's, shifted by our DFT code's difference from it on single points in r²SCAN. The HSE06 value comes from the same code and supercells as its levels, with no dispersion forces. The rev-vdW-DF2 value comes from single points in VASP on r²SCAN's structures and spins, at each charge within 0.5 eV of the lowest in r²SCAN. HSE06's and rev-vdW-DF2's formation energies haven't been checked against measurements. The 4f electrons of Gd are held in the core, in the metal too, which may move all these values alike by some tenths of an eV.", "r²SCAN+rVV10": {"program": "VASP, shifted towards our DFT code", "charge": 0, "energy_eV": 3.52}, "HSE06": {"program": "our DFT code", "charge": 0, "energy_eV": 3.99, "by_charge_with_fermi_level_at_valence_band_top_eV": {"+1": 3.33, "0": 3.99, "−1": 9.1}}, "rev-vdW-DF2": {"program": "VASP, shifted towards our DFT code", "charge": 0, "energy_eV": 3.67}, "agreement": {"on_the_sign": "they agree", "spread_eV": 0.47, "spread_as_percent_of_the_mean_size": 13}}, "explaining_quantities": {"about": "These are for the first supercell, and the charges that came out stable, except those whose energy is only an estimate. Each functional relaxes from the last one's structure, and stops once it's predicted to gain under 8 meV more (16 in r²SCAN, after its first step), so distances may be a few hundredths of an Å off its own minimum, or still the last one's. One k-point can split bonds that should be equal, by as much as 6% for a soft centre in a narrow gap, and so a splitting of that size doesn't show a real distortion. A guest's move off its site may be false too. Orbitals are Kohn–Sham ones at the supercell's one k-point, which misses the band edges, and count from that functional's own valence-band top with no correction for the cell's charge, so they aren't transition levels. The nearest atoms needn't all be bonded.", "host_band_edges_on_r²SCAN+rVV10's_structure_with_the_mean_potentials_aligned": {"r²SCAN+rVV10": {"valence_band_top_eV": 0.0, "conduction_band_bottom_eV": 4.76}, "HSE06": {"valence_band_top_eV": -0.55, "conduction_band_bottom_eV": 4.96}}, "host_static_permittivity_in_r²SCAN_principal_values": [3.2, 6.3, 6.3], "r²SCAN+rVV10": {"moments_and_shares": "within VASP's atomic spheres", "nearest_atoms_of_the_replaced_atom_Å": {"N": [1.44, 1.44, 1.44]}, "by_charge": {"+1": {"nearest_atoms_Å": {"N": [2.13, 2.14, 2.29, 2.51]}, "guest_off_its_site_Å": 1.29, "largest_move_of_a_host_atom_Å": 0.47, "percent_of_the_trapped_carrier_on_the_guest": 8}, "0": {"nearest_atoms_Å": {"N": [2.13, 2.13, 2.14, 2.57]}, "guest_off_its_site_Å": 1.1, "largest_move_of_a_host_atom_Å": 0.41, "the_cell's_moment_μB": 0, "highest_filled_orbital": {"eV": 0.6, "percent_on_the_guest": 9}, "lowest_empty_orbital": {"eV": 4.52, "percent_on_the_guest": 33}}, "-1": {"nearest_atoms_Å": {"N": [2.15, 2.15, 2.16, 2.54]}, "guest_off_its_site_Å": 1.15, "largest_move_of_a_host_atom_Å": 0.47, "the_cell's_moment_μB": 1, "moment_on_the_guest_μB": 0.24, "highest_filled_orbital": {"eV": 3.76, "percent_on_the_guest": 35}, "lowest_empty_orbital": {"eV": 4.71, "percent_on_the_guest": 28}}}}, "HSE06": {"moments_and_shares": "Hirshfeld's and Voronoi's, in our DFT code", "nearest_atoms_of_the_replaced_atom_Å": {"N": [1.44, 1.44, 1.44]}, "by_charge": {"+1": {"nearest_atoms_Å": {"N": [2.12, 2.14, 2.28, 2.49]}, "guest_off_its_site_Å": 1.27, "largest_move_of_a_host_atom_Å": 0.43, "the_cell's_moment_μB": 1, "moment_on_the_guest_μB": 0.02, "highest_filled_orbital": {"eV": 0.2, "percent_on_the_guest": 2}, "lowest_empty_orbital": {"eV": 1.61, "percent_on_the_guest": 3}}, "0": {"nearest_atoms_Å": {"N": [2.11, 2.11, 2.12, 2.56]}, "guest_off_its_site_Å": 1.08, "largest_move_of_a_host_atom_Å": 0.39, "the_cell's_moment_μB": 0, "highest_filled_orbital": {"eV": 0.4, "percent_on_the_guest": 3}, "lowest_empty_orbital": {"eV": 5.29, "percent_on_the_guest": 14}}, "-1": {"nearest_atoms_Å": {"N": [2.14, 2.16, 2.18, 2.51]}, "guest_off_its_site_Å": 1.14, "largest_move_of_a_host_atom_Å": 0.45, "the_cell's_moment_μB": 1, "moment_on_the_guest_μB": 0.24, "highest_filled_orbital": {"eV": 4.01, "percent_on_the_guest": 17}, "lowest_empty_orbital": {"eV": 5.45, "percent_on_the_guest": 13}}}}, "DD-RSH-CAM": {"moments_and_shares": "Hirshfeld's and Voronoi's, in our DFT code", "nearest_atoms_of_the_replaced_atom_Å": {"N": [1.44, 1.44, 1.44]}, "by_charge": {"+2": {"nearest_atoms_Å": {"N": [2.22, 2.24, 2.26, 2.39], "B": [2.71, 2.72, 2.74]}, "guest_off_its_site_Å": 1.4, "largest_move_of_a_host_atom_Å": 0.52, "the_cell's_moment_μB": 2, "moment_on_the_guest_μB": 0.0, "highest_filled_orbital": {"eV": -0.01, "percent_on_the_guest": 2}, "lowest_empty_orbital": {"eV": 2.61, "percent_on_the_guest": 4}}, "+1": {"nearest_atoms_Å": {"N": [2.13, 2.13, 2.31, 2.49]}, "guest_off_its_site_Å": 1.28, "largest_move_of_a_host_atom_Å": 0.42, "the_cell's_moment_μB": 1, "moment_on_the_guest_μB": 0.01, "highest_filled_orbital": {"eV": 0.16, "percent_on_the_guest": 1}, "lowest_empty_orbital": {"eV": 3.13, "percent_on_the_guest": 4}}, "0": {"nearest_atoms_Å": {"N": [2.11, 2.11, 2.11, 2.56]}, "guest_off_its_site_Å": 1.06, "largest_move_of_a_host_atom_Å": 0.39, "the_cell's_moment_μB": 0, "highest_filled_orbital": {"eV": 0.32, "percent_on_the_guest": 2}, "lowest_empty_orbital": {"eV": 6.52, "percent_on_the_guest": 14}}, "-1": {"nearest_atoms_Å": {"N": [2.14, 2.16, 2.19, 2.51]}, "guest_off_its_site_Å": 1.12, "largest_move_of_a_host_atom_Å": 0.44, "the_cell's_moment_μB": 1, "moment_on_the_guest_μB": 0.25, "highest_filled_orbital": {"eV": 4.23, "percent_on_the_guest": 18}, "lowest_empty_orbital": {"eV": 6.67, "percent_on_the_guest": 14}}}}}, "structure": {"host": {"relaxed_in": "r²SCAN+rVV10", "relaxed_by": "our DFT code", "cell": {"a": 2.501, "c": 6.529}, "sites": [["B", "2c", "1/3", "2/3", 0.25], ["N", "2d", "1/3", "2/3", 0.75]], "starting_structure": "a measured one from the Crystallography Open Database"}, "defect_in_r²SCAN+rVV10": {"supercell_vectors_Å": [[3.751, -6.497, 6.529], [-7.502, 0.0, 6.529], [-5.001, -8.662, 0.0]], "the_16_nearest_atoms_from_the_guest_by_charge_Å": {"+1": [["N", 1.05, -0.99, -1.56], ["N", -0.34, 1.41, -1.57], ["N", -1.64, -0.94, -1.29], ["N", -0.3, -0.17, 2.49], ["B", 2.24, -0.22, -1.51], ["B", 0.93, 2.04, -1.53], ["B", 0.98, -0.91, 2.41], ["B", -0.3, 1.3, 2.43], ["N", 2.17, 1.25, -1.37], ["B", -1.57, -0.9, 2.37], ["B", -1.57, 2.07, -1.46], ["B", 1.0, -2.39, -1.47], ["N", 2.2, -0.17, 2.2], ["N", 0.95, 1.99, 2.21], ["B", -2.82, -0.14, -1.38], ["B", -1.53, -2.36, -1.4]], "0": [["N", -0.06, 1.62, 1.39], ["N", -1.44, -0.76, 1.38], ["N", 1.34, -0.78, 1.48], ["N", -0.05, 0.03, -2.57], ["B", 1.25, -2.17, 1.34], ["B", 2.5, -0.01, 1.36], ["B", 1.19, 2.23, 1.33], ["B", -1.34, -2.16, 1.32], ["B", 1.22, -0.71, -2.5], ["B", -2.6, 0.0, 1.29], ["B", -1.31, 2.24, 1.3], ["B", -0.06, 1.49, -2.49], ["B", -1.32, -0.71, -2.5], ["N", -0.05, -2.85, 1.23], ["N", 2.44, 1.46, 1.24], ["N", -2.55, 1.47, 1.2]], "-1": [["N", 1.22, -0.8, 1.57], ["N", -0.18, 1.6, 1.42], ["N", -1.51, -0.76, 1.35], ["N", -0.15, 0.02, -2.53], ["B", -1.41, -0.71, -2.2], ["B", 2.38, -0.03, 1.43], ["B", 1.1, -0.71, -2.47], ["B", 1.14, -2.18, 1.39], ["B", 1.07, 2.22, 1.39], ["B", -0.16, 1.46, -2.44], ["B", -1.45, -2.15, 1.31], ["B", -1.42, 2.23, 1.32], ["B", -2.68, -0.01, 1.27], ["N", 2.33, 1.45, 1.32], ["N", -0.16, -2.87, 1.25], ["N", -2.67, 1.46, 1.21]]}}}, "notes": {"on all the methods": ["Charges from +2 to −4 were calculated, in a supercell of 96 atoms whose images lie 9.9 Å apart. There, at one mean-value k-point, away from Γ, VASP relaxed 74 defect structures with PBEsol, and then, with r²SCAN+rVV10, the best at each charge that the defect held. A relaxation stops, often at its first step in the second functional, once it is predicted to gain under 4 meV more in the first or 8 meV in the second (16 after its first step), and that gain is counted. One that runs out of steps may have up to 50 meV left. The size correction (after Kumagai and Oba) uses a static permittivity of 3.2 to 6.3 by axis. Of the structures in PBEsol, 44 began from random distortions, at charges of +2, +1, 0, −1 and −2. Where PBEsol left other forms near the best there, the lowest few were relaxed in r²SCAN+rVV10 too. Last, two in PBEsol began from the best structure of a nearby charge. That stage, with its finds carried to nearby charges, lowered the first supercell's own state by 0.11 eV at −2. Since the first supercell's size can decide between close structures, one more of them, at a charge of 0, was relaxed in r²SCAN+rVV10 in a larger one too. No clearly lower state came of that.", "An electron that might trap itself beside it wasn't sought.", "Only the nearest neighbours are listed, so longer bonds may be left out.", "Every value leaves out spin–orbit coupling, which in r²SCAN+rVV10 hardly changes the host's gap.", "The host was relaxed with its symmetry kept. On a coarser k-mesh that both codes took, VASP's gap with the supercell's PAW files differs from our DFT code's in HSE06 by −0.008 eV (−0.1%), and in DD-RSH-CAM by −0.008 eV (−0.1%).", "DD-RSH-CAM's share of exact exchange comes from the electronic permittivity in r²SCAN, and wasn't made self-consistent. Fitted to the screening in the random-phase approximation on r²SCAN's bands, its inverse range is 1.42 Å⁻¹.", "The search can still miss a lower structure. In 91 settled defects of a random sample, twelve further random starting structures at each charge that they held lowered the least energy at some Fermi level by over 0.1 eV in 11, in r²SCAN's first supercell. The median of those falls was 0.4 eV (17% of the gap), and the largest 1.9 eV. Counting unstable charges too, 27 of 424 states fell by over 0.1 eV. This record's values include no such further random structures.", "At a charge of −2, the stage with random starts replaced the search's earlier state, for a gain of under 0.5 eV. That earlier state didn't go on to any larger supercell or hybrid, where it could be the lower. ", "To scale any error here, 0.1 eV is 1.8% of this crystal's gap in HSE06. The tests and other runs of ours that the methods' notes cite mostly used earlier builds of the programs."], "on r²SCAN+rVV10": ["Aligned by the mean electrostatic potential, HSE06's valence-band top lies 0.55 eV below r²SCAN+rVV10's, and its conduction-band bottom 0.21 eV above r²SCAN+rVV10's, whose gap is 4.76 eV with the supercell's settings. Unless it is said below, a deep level stays put while those edges move, so its depth changes by that edge's shift.", "With r²SCAN+rVV10, VASP also relaxed the states that are stable or nearly so in a larger supercell, of 200 atoms whose images lie 12.5 Å apart, and corrected them likewise. That changed their energies by −0.07 eV at +1 with the hole trapped, +0.03 eV at 0 and 0.00 eV at −1. The results include those changes, while the structures are the first cell's. Any other charge takes the change of the nearest one that was repeated without a trapped carrier. Counting from the valence-band top, the first cell alone gave (+1/0) at 1.08 eV; (0/−1) at 5.11 eV. A still larger cell might move (+1/0) by up to as much again, either way.", "At the level (+1/0) the hole is localised on a single N (one with 2 B and 1 Gd neighbours). Its energy is taken from the orbital that it empties, in the distorted cell with that orbital filled, since r²SCAN would spread it out, and moves with the valence-band top from r²SCAN to HSE06.", "At a charge of 0, it has 4 N at 2.13 to 2.57 Å, where B had 3 N at 1.44 Å, and lies 1.1 Å off the site. At a charge of −1, with one unpaired electron and 67% of the atoms' spin on one Gd and one B, it has 4 N at 2.15 to 2.54 Å, where B had 3 N at 1.44 Å, and lies 1.1 Å off the site. At a charge of +1 the defect has the localised hole. 49% of its orbital is on one N, with 8% on one Gd and 8% on another N nearby. The first N's 2 bonds to B, of 1.40 Å, lengthen by 0.03 Å, and its bond to Gd, of 2.13 Å, lengthens by 0.16 Å. The N moves 0.88 Å relative to those neighbours.", "The following capture's numbers are only for information, and aren't settled, since the carrier is loosely trapped, and in an earlier test in GaN such a one's emission came out 0.8 eV too low, or 23% of its gap. At a charge of +1 the defect can capture an electron from the conduction-band bottom, which frees 4.33 eV. The atoms then move, by 4.5 amu^½ Å in mass-weighted distance, and give 0.70 eV to phonons, so the emission peaks at 3.63 eV. That relaxation includes its change of +0.02 eV from the first supercell to the larger one in r²SCAN+rVV10, since that cell changed the two charges' energies unequally. Of the first supercell's 0.68 eV, 0.13 eV is the correction for the cell's size, mostly for the ions' polarisation beyond it. The motion and its forces are only those within the cell. By the forces that set off that motion, the phonons' mean energy is 98 meV, and so the Huang–Rhys factor is 7.1. That makes the band 0.62 eV wide at half its height in the cold, and 0.63 eV at 300 K. The two states' parabolas cross 4.7 eV up, which is the classical barrier to capture without light. Any error in HSE06's gap passes into these energies.", "Each layer's mean position in its plane was held, since in a supercell one defect can make whole layers slide, as it couldn't in a large crystal. The 4f electrons of Gd are held in the core, so any band edge, level or trapping that they would bring is left out.", "With the Fermi level at the valence-band top, the formation energy is 22.04 eV at a charge of −3 and 29.45 eV at −4. By these runs those charges are never stable, and in a larger cell the defect may not keep them.", "N₂ is taken as no richer than at 1000 K and 1 bar, and all else is at 0 K.", "The supercell's shape and volume were held, and the strain around this Gd reaches its images, so the formation energies may be too high or too low.", "The size correction reaches 1.8 eV in the first supercell, so the energy at a charge of +2 is less sure. In GaN, two holes that spread as far over their neighbours as this one still came out about 0.2 eV too deep, or 6% of its gap, in the larger supercell. HSE06 often makes so wide a gap too narrow, by a few tenths of an eV or, in the widest, by over 2 eV, so levels may lie further from one edge or both than is given, and one just inside the true gap may be missed. The edges' error also passes into the formation energies of charged states, and of those with a shallow or localised carrier.", "The chemical potentials rest on energies at 0 K in r²SCAN+rVV10, by our DFT code, of the elements, the host and any competing phases, each relaxed within its symmetry and searched for lower magnetic states in small cells. Those phases were picked from lists of known and predicted crystals by earlier calculations and learned potentials' estimates, so one may have been missed. Unmeasured cells that seem to be only the host with a little of the guest weren't counted.", "The formation energy depends only on the difference between the two chemical potentials, and other pairs may give the same.", "The potentials depend on a compound of which our lists have no measured structure. If it isn't really so stable, the defect would usually cost less.", "In our DFT code's runs too the 4f electrons of Gd were held in the core, which can put a potential that is counted from the metal some tenths of an eV off."], "on HSE06": ["Our DFT code then relaxed the perfect cell and eight of the defect's structures in HSE06, on the same lattice but without dispersion forces. The perfect cell's atoms hardly moved. The valence-band top is the perfect cell's highest level, moved by HSE06's step from its k-point to the true top, and the gap of 5.5 eV is HSE06's by our DFT code.", "At each structure's end our DFT code searched for a lower electronic state, with the net spin free. The atoms were held in that search, so it can miss a state that is lower only once they have moved. For the states that count it found none more than 0.03 eV lower.", "With r²SCAN+rVV10, VASP also relaxed the states that are stable or nearly so in a larger supercell, of 200 atoms whose images lie 12.5 Å apart, and corrected them likewise. That changed their energies by −0.07 eV at +1, +0.03 eV at 0 and 0.00 eV at −1. HSE06 wasn't run in that cell, and its energies at those charges are given the same changes. A still larger cell might move a level by up to as much again, either way. Any other charge takes the change of the nearest one that was repeated without a trapped carrier. Where its own hole is spread and not trapped, that state takes the change of the one without it.", "As the Fermi level rises through the gap, the defect's charge goes from +1 to 0, then −1. (+1/0) lies 0.66 eV above the valence-band top and 4.85 eV below the conduction-band bottom. (0/−1) lies 5.11 eV above the valence-band top and 0.40 eV below the conduction-band bottom.", "Counting from the valence-band top, the study from r²SCAN+rVV10's energies, in the same gap, has (+1/0) at 1.18 eV; (0/−1) at 5.07 eV. That study's energy at a charge of +1 isn't plain r²SCAN's, whose self-interaction tends to spread a carrier. The trapped hole's energy is taken from its orbital, as calculated in the same structure without that carrier.", "At a charge of 0, it has 4 N at 2.11 to 2.56 Å, where B had 3 N at 1.44 Å, and lies 1.1 Å off the site. At a charge of +1, with one unpaired electron and 58% of the atoms' spin on one N, it has 4 N at 2.12 to 2.49 Å, where B had 3 N at 1.44 Å, and lies 1.3 Å off the site. At a charge of −1, with one unpaired electron and 52% of the atoms' spin on one B and one Gd, it has 4 N at 2.14 to 2.51 Å, where B had 3 N at 1.44 Å, and lies 1.1 Å off the site.", "The defect's own relaxation in HSE06 gained 0.03 eV at +2, 0.02 eV at +1, 0.03 eV at 0, 0.03 eV at −1, 0.04 eV at −2, 0.04 eV at −3 and 0.04 eV at −4. With self-interaction taken out, the study in r²SCAN traps a hole 1.18 eV from the valence-band top, at a charge of +1. Methods can differ by half an eV or more on such a carrier, even on one structure.", "At a charge of +1 the defect can capture an electron from the conduction-band bottom, which frees 4.85 eV. The atoms then move, by 4.5 amu^½ Å in mass-weighted distance, and give 0.76 eV to phonons, so the emission peaks at 4.10 eV. That relaxation includes its change of +0.02 eV from the first supercell to the larger one in r²SCAN+rVV10, since that cell changed the two charges' energies unequally. Of the first supercell's 0.74 eV, 0.13 eV is the correction for the cell's size, mostly for the ions' polarisation beyond it. The motion and its forces are only those within the cell. By the forces that set off that motion, the phonons' mean energy is 107 meV. That makes the band 0.67 eV wide at half its height in the cold, and 0.68 eV at 300 K. The two states' parabolas cross 5.5 eV up, which is the classical barrier to capture without light. Any error in HSE06's gap passes into these energies. Stiff modes rule the phonons' mean energy, and far softer ones the atoms' motion, so that Huang–Rhys factor can't be trusted. This isn't the light of a transition within Gd's own d or f shells, which wasn't calculated. This hybrid's light, as it's calculated here, wasn't checked against measurement.", "Each layer's mean position in its plane was held, since in a supercell one defect can make whole layers slide, as it couldn't in a large crystal. The 4f electrons of Gd are held in the core, so any band edge, level or trapping that they would bring is left out.", "HSE06 often makes so wide a gap too narrow, by a few tenths of an eV or, in the widest, by over 2 eV, so levels may lie further from one edge or both than is given, and one just inside the true gap may be missed.", "The search can miss holes that are trapped on separate anions, and the hybrid was given a further start for them only where its notes say so, on one choice of atoms. So a state with several holes may lie lower than any here, by some tenths of an eV or more, which would move or add levels on the valence band's side."], "on DD-RSH-CAM": ["Our DFT code then relaxed the perfect cell and eight of the defect's structures in DD-RSH-CAM, on the same lattice but without dispersion forces. The perfect cell's atoms hardly moved. The valence-band top is the perfect cell's highest level, moved by DD-RSH-CAM's step from its k-point to the true top, and the gap of 6.7 eV is DD-RSH-CAM's by our DFT code. DD-RSH-CAM's share of exact exchange falls from 100% at short range to 26% at long range, which is the inverse of the crystal's electronic permittivity, and is half way between at 0.3 Å.", "At each structure's end our DFT code searched for a lower electronic state, with the net spin free. The atoms were held in that search, so it can miss a state that is lower only once they have moved. At a charge of −4 the state that counts is that search's, with opposed moments and no net spin, and lies 0.06 eV below the state with no net spin from which the search began, which is part of its gain on relaxing.", "With r²SCAN+rVV10, VASP also relaxed the states that are stable or nearly so in a larger supercell, of 200 atoms whose images lie 12.5 Å apart, and corrected them likewise. That changed their energies by −0.07 eV at +1, +0.03 eV at 0 and 0.00 eV at −1. DD-RSH-CAM wasn't run in that cell, and its energies at those charges are given the same changes. A still larger cell might move a level by up to as much again, either way. Any other charge takes the change of the nearest one that was repeated without a trapped carrier. Where its own hole is spread and not trapped, that state takes the change of the one without it.", "As the Fermi level rises through the gap, the defect's charge goes from +2 to +1, then 0, then −1. (+2/+1) lies 0.15 eV above the valence-band top and 6.58 eV below the conduction-band bottom. (+1/0) lies 1.34 eV above the valence-band top and 5.39 eV below the conduction-band bottom. (0/−1) lies 5.86 eV above the valence-band top and 0.87 eV below the conduction-band bottom.", "Counting from the valence-band top, the study from r²SCAN+rVV10's energies, in HSE06's gap of 5.5 eV, has (+1/0) at 1.18 eV; (0/−1) at 5.07 eV. That puts (+1/0) 4.33 eV and (0/−1) 0.44 eV below HSE06's conduction-band bottom. That study's energy at a charge of +1 isn't plain r²SCAN's, whose self-interaction tends to spread a carrier. The trapped hole's energy is taken from its orbital, as calculated in the same structure without that carrier.", "At a charge of 0, it has 4 N at 2.11 to 2.56 Å, where B had 3 N at 1.44 Å, and lies 1.1 Å off the site. At a charge of +1, with one unpaired electron and 67% of the atoms' spin on one N, it has 4 N at 2.13 to 2.49 Å, where B had 3 N at 1.44 Å, and lies 1.3 Å off the site. At a charge of −1, with one unpaired electron and 53% of the atoms' spin on one B and one Gd, it has 4 N at 2.14 to 2.51 Å, where B had 3 N at 1.44 Å, and lies 1.1 Å off the site. At a charge of +2, with two unpaired electrons and 76% of the atoms' spin on three N, it has 4 N at 2.22 to 2.39 Å, where B had 3 N at 1.44 Å, and lies 1.4 Å off the site.", "The defect's own relaxation in DD-RSH-CAM gained 0.06 eV at +2, 0.07 eV at +1, 0.05 eV at 0, 0.06 eV at −1, 0.09 eV at −2, 0.10 eV at −3 and 0.16 eV at −4. With self-interaction taken out, the study in r²SCAN traps a hole 1.18 eV from the valence-band top, at a charge of +1. Methods can differ by half an eV or more on such a carrier, even on one structure.", "At a charge of +1 the defect can capture an electron from the conduction-band bottom, which frees 5.39 eV. The atoms then move, by 4.7 amu^½ Å in mass-weighted distance, and give 0.90 eV to phonons, so the emission peaks at 4.49 eV. That relaxation includes its change of +0.02 eV from the first supercell to the larger one in r²SCAN+rVV10, since that cell changed the two charges' energies unequally. Of the first supercell's 0.88 eV, 0.13 eV is the correction for the cell's size, mostly for the ions' polarisation beyond it. The motion and its forces are only those within the cell. By the forces that set off that motion, the phonons' mean energy is 110 meV. That makes the band 0.74 eV wide at half its height in the cold, and 0.75 eV at 300 K. The two states' parabolas cross 5.6 eV up, which is the classical barrier to capture without light. Any error in DD-RSH-CAM's gap passes into these energies. Stiff modes rule the phonons' mean energy, and far softer ones the atoms' motion, so that Huang–Rhys factor can't be trusted. This isn't the light of a transition within Gd's own d or f shells, which wasn't calculated. This hybrid's light, as it's calculated here, wasn't checked against measurement.", "Each layer's mean position in its plane was held, since in a supercell one defect can make whole layers slide, as it couldn't in a large crystal. The 4f electrons of Gd are held in the core, so any band edge, level or trapping that they would bring is left out. That near the valence-band top, and at so high a charge, (+2/+1) may not lie in the gap at all, given the error of the correction for the cell's size.", "The search can miss holes that are trapped on separate anions, and the hybrid was given a further start for them only where its notes say so, on one choice of atoms. So a state with several holes may lie lower than any here, by some tenths of an eV or more, which would move or add levels on the valence band's side."]}, "run_times": ["HSE06 single point, with a search for lower states, in our DFT code (96 atoms): 127 s on 8 vCPUs (AMD EPYC).", "HSE06 relaxation, with a search for lower states, in our DFT code, 2 runs (96 atoms): 59 to 808 s each on 8 vCPUs (AMD EPYC, Intel Xeon).", "HSE06 band edges of the host in our DFT code (4 atoms): 4 s on 16 vCPUs (AMD EPYC).", "HSE06 relaxation, with a search for lower states, in our DFT code, 8 runs (96 atoms): 18 to 36 s each on one H200.", "DD-RSH-CAM single point, with a search for lower states, in our DFT code (96 atoms): 214 s on 8 vCPUs (AMD EPYC).", "DD-RSH-CAM relaxation, with a search for lower states, in our DFT code, 2 runs (96 atoms): 92 to 685 s each on 8 vCPUs (AMD EPYC, Intel Xeon).", "DD-RSH-CAM band edges of the host in our DFT code (4 atoms): 5 s on 16 vCPUs (AMD EPYC).", "DD-RSH-CAM relaxation, with a search for lower states, in our DFT code, 8 runs (96 atoms): 23 to 73 s each on one H200.", "HSE06 single point, with a search for lower states, in our DFT code (96 atoms): 8 s on one H200.", "DD-RSH-CAM single point, with a search for lower states, in our DFT code (96 atoms): 10 s on one H200.", "HSE06 single point of a reference in our DFT code, 2 runs (2 to 12 atoms): 19 to 35 s each on 8 vCPUs (AMD EPYC).", "r²SCAN+rVV10 single point, with a search for lower states, in our DFT code, 4 runs (96 atoms): 48 to 68 s each on 8 vCPUs (AMD EPYC).", "r²SCAN+rVV10 single point of a reference in our DFT code, 2 runs (2 to 12 atoms): 6 to 7 s each on 8 vCPUs (AMD EPYC).", "G₀W₀ of the host in our DFT code (4 atoms): 4 s on 32 vCPUs (AMD EPYC).", "G₀W₀ of a doped supercell in our DFT code (96 atoms): 30 s on 16 vCPUs (AMD EPYC)."]}